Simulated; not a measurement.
{"film": "amorphous SiOₓ with x = 1.5", "guest": "Li", "charge": "+1", "method": "Plane-wave PAW DFT in our DFT code, at Γ, in fixed periodic cells with one added atom of the guest. Many starts were proposed by a learned potential, and r²SCAN found every structure here, with a cutoff of 330 eV, coarse grids and a held total spin. Energies are single points at those structures, with a free spin and the program's search for lower electronic states, in r²SCAN, r²SCAN+rVV10 and PBEsol at 570 eV, and in HSE06 and DD-PBE0 at 510 eV. (The cutoffs are smooth, and the program's warnings quote their upper ends, 10% higher.) Another method may prefer another site, spin or path than r²SCAN's. DD-PBE0 is PBE0 with 1/ε∞ of exact exchange, here 0.39. A full shell with a wide gap was tested for a magnetic state only in r²SCAN. There is no spin–orbit coupling, and no thermal or zero-point term. A cell's highest filled and lowest empty Kohn–Sham levels are given where they lie at the guest, shifted for its images, which can put them outside the gap.", "cells": "The film is modelled by 5 periodic cells, with no surface, which were chosen from 12 for a low energy and a wide gap. Each was built from chosen groups, with no dangling bond, by Wooten, Winer and Weaire's bond switching on our own rough springs, at a chosen 2.2 g/cm³, so its chemistry is assumed, and a deposited film has more defects. The learned potential PET-MAD-S 1.6 then relaxed each, with or without a brief anneal, and kept whichever of 60 or more local disturbances lowered it, and r²SCAN+rVV10 relaxed it to zero stress. This record uses 2 of them.", "check_against_measurements": "This film and charge haven't been checked. In the method's main check, which it missed, singly charged ions' barriers in SiO₂ and As₂Se₃ were about a quarter too low. Six looser comparisons were from 56% too low to 31% too high, and four disputed or doubtful measurements were missed by factors of 2 to 9.", "known_errors": "Cells' barriers scatter by a median 21% of their mean. A missed chain leaves a barrier too high, and a missed site too low. Searched twice as hard from another seed, 11 barriers under 2.8 eV moved by a mean of 7% (37% at worst). Higher ones are usually too high: 11 moved by a mean of 12% (39% at worst), mostly downwards. The RPA, at r²SCAN's structures, differed from 113 full shells' barriers by a mean of 4%, and VASP's r²SCAN from 14 barriers by 1%. In cells four times as large, 9 barriers at charge +1 moved by a mean of 1.4%, and 3 other saddles weren't found again. Real films have rarer and deeper traps, and other defects, than a few small cells do.", "film_alone": {"atoms_in_a_cell": {"Si": 44, "O": 66}, "density_g_per_cm3": 2.22, "r²SCAN_permittivity_at_Γ_as_a_median_of_three_cells": {"static": 4.45, "optical": 2.58}, "gap_at_Γ_eV": {"r²SCAN": 3.25, "r²SCAN+rVV10": 3.2, "PBEsol": 2.83, "HSE06": 4.02, "DD-PBE0": 5.84}}, "definitions": "A cell's barrier is the highest top on the lowest chain of hops found that takes the guest from its lowest site to a site at least 10 Å away, and counts from the lowest site. The search, in r²SCAN, pulled the guest from the low sites in many directions, ran elastic bands between some of them, converged the saddles that mattered, and relaxed to both sides of each. The other methods were run only at the first site and r²SCAN's one or two highest tops, so they can miss their own highest. It's that atom's own barrier, with no field and no other defect. The charge is the whole cell's, and the barrier has no correction for its images. The film's strain energy is that of its atoms as they stand, with the guest taken away, over the untouched film. Its lasting change compares the last site with the first, each emptied and relaxed. Two of the film's atoms count as bonded up to 0.33 Å over their covalent radii's sum, unless both are Si, Ge, B or P and they share two or more N, O or C neighbours. A bond is listed as broken or made only if their distance also changes by over 0.5 Å, and a metal's contacts with metals, Si or Ge aren't listed.", "this_charge's_mean_energy_over_the_stablest_at_mid-gap_eV": {"r²SCAN": 0.0, "HSE06": 0.0}, "mean_barrier_eV": {"r²SCAN": 0.6, "r²SCAN+rVV10": 0.59, "PBEsol": 0.58, "HSE06": 0.63, "DD-PBE0": 0.69}, "methods_spread_percent_of_r²SCAN's": 18, "methods_agree_on_the_cells'_order": true, "rates": {"about": "log₁₀ of the rate a second of such a move, from each method's mean barrier, with an assumed prefactor of 10¹³ a second, no field, and the film and the charge unchanged. An error of 0.2 eV is 1.5 powers of ten at 400 °C.", "100 °C": {"r²SCAN": 4.9, "r²SCAN+rVV10": 5.0, "PBEsol": 5.2, "HSE06": 4.5, "DD-PBE0": 3.7, "r²SCAN's_slowest_and_fastest_cells": [3.1, 6.8]}, "400 °C": {"r²SCAN": 8.5, "r²SCAN+rVV10": 8.6, "PBEsol": 8.7, "HSE06": 8.3, "DD-PBE0": 7.8, "r²SCAN's_slowest_and_fastest_cells": [7.5, 9.5]}}, "by_cell": {"cell 1": {"search": "99 pulls and 6 bands met 42 sites and 26 converged saddles, in 4,825 force calls, of which the last 3,787 gained little or nothing.", "barrier_eV": {"r²SCAN": 0.73, "r²SCAN+rVV10": 0.73, "PBEsol": 0.72, "HSE06": 0.74, "DD-PBE0": 0.79, "RPA on r²SCAN's orbitals, at Γ only, with a screening cutoff of 400 eV": 0.74}, "r²SCAN": {"lowest_site": {"film's_bonds_changed": "none", "neighbours_Å": "O 1.91, O 1.96, O 1.96, O 2.18", "cell's_moment_μB": 0, "film's_strain_energy_eV": 0.48, "atoms_within_3.6_Å_of_the_guest_xyz": "O 0.51 -1.48 1.10; O -0.40 -0.73 -1.77; O 0.93 1.60 0.66; O -2.07 0.60 -0.33; Si -2.08 -0.54 -1.56; Si 0.11 2.94 0.04; Si 1.83 -1.10 2.07; Si 1.96 1.24 1.96; Si -2.08 2.26 -0.33; Si -0.14 -3.01 1.06; Si 0.44 -1.39 -3.06; O -1.61 -2.97 0.43"}, "highest_top": {"distance_from_the_lowest_site_Å": 6.6, "film's_bonds_changed_since_then": "none", "neighbours_Å": "O 1.96, O 2.12", "cell's_moment_μB": 0, "film's_strain_energy_eV": 0.5, "atoms_within_3.6_Å_of_the_guest_xyz": "O 0.07 0.87 -1.75; O 1.47 -1.04 -1.13; Si 1.44 0.12 -2.28; O -1.89 2.02 -0.53; O 1.77 -1.89 1.29; Si -0.88 2.23 -1.81; Si 1.82 -2.40 -0.27; O 1.50 1.80 2.09; O 0.54 -3.38 -0.53; O -0.24 -1.92 2.91"}, "hops": [{"top_eV": 0.63, "neighbours_at_the_top_Å": "O 1.84, O 1.97, O 2.10", "next_site_eV": 0.3, "neighbours_there_Å": "O 2.00, O 2.15, O 2.20, O 2.33, O 2.48", "guest_moves_Å": 6.9, "film's_largest_move_Å": 0.2, "lesser_sites_passed": 1}, {"top_eV": 0.73, "neighbours_at_the_top_Å": "O 1.96, O 2.12", "next_site_eV": 0.49, "neighbours_there_Å": "O 2.01, O 2.03, O 2.14", "guest_moves_Å": 3.6, "film's_largest_move_Å": 0.3}, {"top_eV": 0.73, "neighbours_at_the_top_Å": "O 2.14, O 2.15", "next_site_eV": 0.42, "neighbours_there_Å": "O 2.00, O 2.06, O 2.06", "guest_moves_Å": 3.3, "film's_largest_move_Å": 0.3, "lesser_sites_passed": 1}], "film's_bonds_changed_at_the_end": "none", "lasting_change_in_the_film_eV": 0.0}}, "cell 2": {"search": "136 pulls and 12 bands met 47 sites and 23 converged saddles, in 5,083 force calls, of which the last 3,614 gained little or nothing.", "barrier_eV": {"r²SCAN": 0.46, "r²SCAN+rVV10": 0.44, "PBEsol": 0.45, "HSE06": 0.52, "DD-PBE0": 0.59}, "r²SCAN": {"lowest_site": {"film's_bonds_changed": "none", "neighbours_Å": "O 1.98, O 2.00, O 2.02, O 2.24, O 2.32", "cell's_moment_μB": 0, "film's_strain_energy_eV": 0.59, "atoms_within_3.6_Å_of_the_guest_xyz": "O -1.50 0.35 1.26; O 1.97 -0.33 0.03; O 0.48 -0.11 -1.96; O -0.72 2.07 -0.43; O -1.37 -1.87 0.01; Si 2.08 -0.14 -1.60; Si -1.64 1.96 0.93; Si -2.22 -1.13 1.21; Si -0.65 -0.91 -2.87; Si -1.25 -2.61 -1.46; Si 2.85 -1.18 1.14; O 1.73 -2.19 1.76; Si -0.10 3.19 -1.51; O 2.70 1.30 -1.90"}, "highest_top": {"distance_from_the_lowest_site_Å": 6.9, "film's_bonds_changed_since_then": "none", "neighbours_Å": "O 2.07, O 2.10", "cell's_moment_μB": 0, "film's_strain_energy_eV": 0.46, "atoms_within_3.6_Å_of_the_guest_xyz": "O -1.26 1.60 0.39; O -0.90 0.60 -1.80; O 2.40 0.15 1.07; Si -1.22 2.09 -1.19; O -2.29 -0.32 1.95; Si -2.26 1.30 1.66; O 0.10 2.98 -1.40; O -1.41 -1.89 -2.31; Si -1.30 -0.43 -3.02; O 1.83 -2.18 -2.18"}, "hops": [{"top_eV": 0.24, "neighbours_at_the_top_Å": "O 2.00, O 2.04, O 2.05, O 2.06", "next_site_eV": 0.01, "neighbours_there_Å": "O 1.95, O 1.97, O 2.09, O 2.24", "guest_moves_Å": 4.8, "film's_largest_move_Å": 0.5, "lesser_sites_passed": 3}, {"top_eV": 0.46, "neighbours_at_the_top_Å": "O 2.07, O 2.10", "next_site_eV": 0.22, "neighbours_there_Å": "O 2.16, O 2.19, O 2.23, O 2.23", "guest_moves_Å": 4.1, "film's_largest_move_Å": 0.2}, {"top_eV": 0.29, "neighbours_at_the_top_Å": "O 2.02, O 2.13, O 2.49, O 2.52", "next_site_eV": 0.16, "neighbours_there_Å": "O 2.01, O 2.25, O 2.29, O 2.34, O 2.52", "guest_moves_Å": 3.5, "film's_largest_move_Å": 0.3, "lesser_sites_passed": 1}], "film's_bonds_changed_at_the_end": "none", "lasting_change_in_the_film_eV": 0.0}}}, "run_times": ["further relaxations at one charge, in r²SCAN at the searches' cutoff, in our DFT code, 2 runs (111 atoms): 1,308 to 3,724 s each on 8 vCPUs (Intel Xeon).", "a stretch of the search for hops, in r²SCAN at the searches' cutoff, in our DFT code, 3 runs (111 atoms): 1,998 to 7,549 s each on 16 vCPUs (AMD EPYC, Intel Xeon).", "bands that could complete a lower chain, in r²SCAN at the searches' cutoff, in our DFT code (111 atoms): 19 s on one H100.", "single points in r²SCAN, with the search for lower states, in our DFT code, 4 runs (110 to 111 atoms): 111 to 421 s each on 8 vCPUs (AMD EPYC, Intel Xeon).", "single points in r²SCAN, then r²SCAN+rVV10, then PBEsol, with the search for lower states, in our DFT code, 6 runs (111 atoms): 88 to 197 s each on 8 vCPUs (AMD EPYC, AMD EPYC 9755, Intel Xeon).", "single points in HSE06, then DD-PBE0, with the search for lower states, in our DFT code, 6 runs (111 atoms): 14 to 18 s each on one H100.", "relaxations of the film with the guest taken out, in r²SCAN at the searches' cutoff, in our DFT code, 2 runs (110 atoms): 179 to 531 s each on 4 vCPUs (Intel Xeon).", "single point with r²SCAN, then the RPA, in our DFT code, 3 runs (111 atoms): 50 to 54 s each on one H100."]}